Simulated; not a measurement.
{"formula": "Ca3Al3SbSi2O14", "space_group": "P321", "property": "refractive index and optical absorption", "method": {"name": "r²SCAN by independent particles, moved to HSE06's gap, without excitons, local fields, phonons or spin–orbit coupling", "program": "dft", "known_error": "In our tests on 54 crystals with direct gaps over 1.2 eV, it missed the refractive index measured below the gap by 3% on average, while Abbe numbers were about a quarter too high, and absorption near the edge was often only half the measured."}, "notes": ["If p, d or f levels of Sb form a band edge, spin–orbit coupling mixes them, which can brighten a weak or forbidden transition, though not one that parity forbids, and can shrink the spread between polarisations.", "The remaining notes are on the crystal's structure and ground state.", "The gap in r²SCAN is typically 20 to 30% too narrow, by our tests."], "values": {"refractive_index_at_long_wavelengths": 1.69, "electronic_permittivity": 2.86, "refractive_index_at_589_nm": 1.71, "refractive_index_at_589_nm_by_polarisation": {"across c": 1.7, "along c": 1.71}, "birefringence_at_long_wavelengths": 0.007, "birefringence_at_589_nm": 0.006, "abbe_number": 64, "onset_of_direct_absorption_at_1_per_μm_eV": 6.22, "onset_above_band_gap_eV": 0.23, "onset_of_direct_absorption_at_10_per_μm_eV": 6.8, "direct_absorption_at_589_nm_per_μm": 0, "efficiency_of_an_ideal_solar_cell_0.5_μm_thick_by_direct_absorption_percent": 0.0}, "structure": {"cell": {"a": 8.019, "c": 4.92}, "sites": [["Ca", "3e", 0.4254, 0, 0], ["Al", "3f", 0.7441, 0, 0.5], ["Sb", "1a", 0, 0, 0], ["Si", "2d", "1/3", "2/3", 0.4586], ["O", "2d", "1/3", "2/3", 0.7836], ["O", "6g", 0.0928, 0.227, 0.7608], ["O", "6g", 0.1562, 0.6849, 0.323]], "relaxed_in": "r²SCAN", "starting_structure": "a calculated one from the Materials Cloud three-dimensional crystals database, as copied in the data set Massive Atomic Diversity"}, "ground_state": {"method": "r²SCAN", "program": "dft", "energy_above_hull_meV_per_atom": 2, "magnetic_order": "none"}, "notes_on_the_results": {"notes": ["Every transition is moved up by 1.10 eV, which makes the least direct gap 6.12 eV, as in HSE06. The band gap in HSE06 is 6.00 eV, and without phonons nothing is absorbed between the two.", "The transition across r²SCAN's least direct gap, at Γ, is weak: its Kane energy 2|p|²/m is 0.56 eV, as a mean over polarisations (0.00 across c and 1.7 along c). The first transition at that point whose mean Kane energy is 1 eV or more lies 0.29 eV higher.", "Some polarisation reaches 1 per μm at 6.16 eV, and at 6.29 eV all of them do, a spread of 0.12 eV. By axis, it is first reached at 6.29 eV across c and 6.16 eV along c.", "Up to 13 eV, the mean ε₂, smoothed, has peaks of 0.79 at 7.0 eV and 3.9 at 10.7 eV.", "The onsets share the error of HSE06's gap. In our tests on crystals other than halides to which it gave 4 to 6 eV, HSE06 missed 14 measured band gaps by 0.4 eV on average, nearly always too narrow, and 28 edges of absorption by as much, either way."]}, "run_times": {"this_property": ["HSE06 single point with band energies (23 atoms, 36 k-points, bands at 3 k-points): 53 s on 16 vCPUs (AMD EPYC).", "r²SCAN single point with independent-particle optics, 2 runs (23 atoms, 72 k-points): 16 s (1 k-point for the optics, 56 empty bands) and 3.1 min (78 empty bands) on 4 vCPUs (AMD EPYC).", "Together these used 28 vCPU-minutes."]}}